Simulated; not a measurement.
{"formula": "YZnSbO", "space_group": "P4/nmm", "property": "relaxed structure and formation energy", "method": {"name": "r²SCAN", "program": "dft", "known_error": "On compounds other than oxides and halides in our tests, it missed measured formation enthalpies by 0.06 eV per atom and volumes by 1.6% on average. Its competing phases and elements may have used one too. Put on one zero, their energies agreed within 0.13 meV per atom in nine of ten, but about one magnetic run in fifty ended in another state."}, "notes": ["A learned potential took the relaxation's first steps, and DFT finished it. No distortion of lower symmetry was looked for, except any that an order of spins or orbitals brings, so the crystal may be unstable against one.", "The values with spin–orbit coupling rest on a further run, with no atom moved. All the others leave it out.", "The hull is built from a list of measured and predicted phases of these elements, in the same method. Most of those were relaxed by a learned potential and then loosely by DFT, which in a few left the potential's cell as it was.", "In our tests the cohesive energies of 22 transition metals missed by 0.4 eV per atom on average, and a compound carries its elements' errors in proportion.", "Our list of phases has no other structure of this formula, so none was compared.", "With spin–orbit coupling a gap in r²SCAN is usually too narrow, so it needn't be nearer the real one than the gap without."], "caution": "Some of these results are doubtful; see the notes after them.", "structure": {"origin_choice": 2, "cell": {"a": 4.068, "c": 9.431}, "sites": [["Y", "2c", 0.25, 0.25, 0.3916], ["Zn", "2a", 0.75, 0.25, 0], ["Sb", "2c", 0.25, 0.25, 0.8122], ["O", "2b", 0.75, 0.25, 0.5]], "relaxed_in": "r²SCAN", "before_relaxation": {"source": "a calculated one from the Alexandria database", "space_group": "P4/nmm", "origin_choice": 2, "cell": {"a": 4.101, "c": 9.515}, "sites": [["Y", "2c", 0.25, 0.25, 0.3915], ["Zn", "2a", 0.75, 0.25, 0], ["Sb", "2c", 0.25, 0.25, 0.8101], ["O", "2b", 0.75, 0.25, 0.5]]}}, "values": {"formation_energy_eV_per_atom": -1.865, "energy_above_hull_meV_per_atom": 13, "cohesive_energy_eV_per_atom": 4.61, "band_gap_eV": 0.48, "gap_is_direct": false, "least_direct_gap_eV": 0.82, "density_g_per_cm3": 6.22, "volume_Å3_per_atom": 19.51, "magnetic_order": "none", "formation_energy_with_spin_orbit_eV_per_atom": -1.864, "band_gap_with_spin_orbit_eV": 0.35, "least_direct_gap_with_spin_orbit_eV": 0.62, "dimensions_of_bonding": 3, "is_polar": false, "nearest_neighbours_Å": {"Y–O": 2.28, "Zn–Sb": 2.7}, "neighbours": {"Y": "4 O at 2.28 Å, 4 Sb at 3.46 Å and 4 Y at 3.53 Å [1 more Sb at 3.97 Å]", "Zn": "4 Sb at 2.70 Å and 4 Zn at 2.88 Å", "Sb": "4 Zn at 2.70 Å and 4 Y at 3.46 Å [1 more Y at 3.97 Å]", "O": "4 Y at 2.28 Å [OY₄ tetrahedron, angles 102 to 127°]"}, "lowest_mixture_of_other_formulas": [{"formula": "Y2SbO2", "space_group": "I4/mmm", "share_of_atoms": 0.505, "formation_energy_eV_per_atom": -2.974, "structure_is_by_analogy": true}, {"formula": "ZnSb2", "space_group": "P2_1/c", "share_of_atoms": 0.223, "formation_energy_eV_per_atom": -0.097, "structure_is_by_analogy": true}, {"formula": "YZn11", "space_group": "I4_1/amd", "share_of_atoms": 0.192, "formation_energy_eV_per_atom": -0.232, "structure_is_by_analogy": true}, {"formula": "Y2O3", "space_group": "Ia-3", "share_of_atoms": 0.08, "formation_energy_eV_per_atom": -3.871, "structure_is_from": "the Materials Project"}], "energy_above_that_mixture_meV_per_atom": 13}, "notes_on_the_results": {"notes": ["With a gap as narrow as this crystal's, r²SCAN can put the wrong valley lowest, as it does in Ge.", "Through its 4 O, Y shares edges with 4 Y, and corners with 4 Y (Y–O–Y 127°). That count leaves out Zn and Sb.", "The formation energy is relative to hcp Y (ferromagnetic in r²SCAN, unlike the real metal; the moments lower that metal by about 40 meV per Y atom), hcp Zn, rhombohedral Sb and O₂ molecules.", "The relaxed crystal is itself among the listed phases, one built by analogy with a form of NdZnSbO.", "No moments survive from a start with parallel spins.", "The band gap is indirect, from a point near k = (0.27, 0, 0) to M. The least direct gap lies at Γ. Here k is in the reciprocal axes of the conventional cell.", "In r²SCAN, a gap as narrow as this crystal's is often half the real one, or less."]}, "run_times": {"relaxation_and_ground_state": ["The learned potential PET-MAD, first guess at the structure, which DFT may not use (8 atoms): 12 s on 4 vCPUs (Intel Xeon).", "r²SCAN single point, 3 runs (8 atoms): from 6 s (72 k-points) to 9 s (64 k-points, spin-polarised) on 4 vCPUs (AMD EPYC), summing to 23 s.", "r²SCAN relaxation (8 atoms, 147 k-points, 6 steps): 16 s on 4 vCPUs (AMD EPYC).", "r²SCAN single point with band energies, 2 runs (8 atoms, 144 k-points): 13 s (bands at 42 k-points) and 16 s (bands at 103 k-points) on 4 vCPUs (AMD EPYC).", "r²SCAN+SOC single point with band energies (8 atoms, 72 k-points, bands at 12 k-points): 16 s on 4 vCPUs (AMD EPYC).", "r²SCAN+SOC single point with band energies (8 atoms, 72 k-points, with a search for the band edges over many further k-points): 13 s on 16 vCPUs (AMD EPYC).", "Together these used 9.9 vCPU-minutes."]}}